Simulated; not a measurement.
{"formula": "TaCoAs", "space_group": "Pnma", "property": "magnetocrystalline anisotropy and orbital moments", "method": {"name": "r²SCAN with spin–orbit coupling, in the projected form, by second variation, summed by tetrahedra, without the spins' canting", "program": "dft", "known_error": "On 20 ferromagnetic metals in our tests, given their measured structures and orders, it had the measured easy direction for 16 and the anisotropy constant within a factor of two for 10, but another order can reverse its sign. r²SCAN has no unique form for spins that can tilt. On 60 random magnets with small cells, in the DFT code but with smearing, older PAW data and coarser k-meshes, the spin–orbit part in its multicollinear form, which we trust less, differed from the projected form's by a median of 21%, and had the other sign for 6."}, "notes": ["The anisotropy field is 2K/M, the magnetic hardness is √(K/μ₀M²), and the bound on the energy product is for a coercivity as large as that field.", "With so heavy an element, second variation can be a third off a self-consistent result.", "The anisotropy is for 0 K, and includes the dipolar energy. We haven't tested the orbital moments against measurements.", "The remaining notes are on the crystal's structure and ground state.", "r²SCAN puts the magnetic metals Cr, Fe and Co too low in energy beside many of their compounds, so one that has been made can seem unstable, most of all where that element is among its competing phases.", "r²SCAN can give a metal moments that are too large, or that the real one lacks, and can choose the wrong order."], "structure": {"cell": {"a": 6.269, "b": 3.695, "c": 7.139}, "sites": [["Ta", "4c", 0.0202, 0.25, 0.169], ["Co", "4c", 0.1476, 0.25, 0.5675], ["As", "4c", 0.281, 0.25, 0.878]], "relaxed_in": "r²SCAN", "starting_structure": "a calculated one from the Materials Project"}, "values": {"anisotropy_constant_MJ_per_m3": 0.94, "anisotropy_energy_meV_per_magnetic_atom": 0.24, "easy_axis": "c", "hard_axis": "a", "direction_is_clear_of_the_k_point_error": true, "anisotropy_field_T": 11, "magnetic_hardness_parameter": 4.87, "bound_on_the_energy_product_kJ_per_m3": 10, "spin_magnetisation_T": 0.22, "orbital_moments_μB": {"spins along c": {"Ta": -0.026, "Co": 0.061}, "spins along b": {"Ta": -0.026, "Co": 0.062}}}, "ground_state": {"method": "r²SCAN", "program": "dft", "energy_above_hull_meV_per_atom": 64, "magnetic_order": "ferromagnetic"}, "notes_on_the_results": {"notes": ["Spin–orbit coupling is added to the collinear state by second variation. In r²SCAN the spin moments within atomic spheres are Ta 0.03, Co 0.81 μB.", "The easiest direction is c. Spins along b cost 0.243 meV per magnetic atom more, and along a, the hardest, 0.300. The barrier between the first two is K = 0.94 MJ/m³, to within about 0.07 from the k-points and how they are summed.", "In meV per magnetic atom, the energy along b less that along c is made of +0.244 from spin–orbit coupling in second variation with smearing, +0.000 from removing the smearing and −0.001 from the dipolar fields between the atoms (without a sample's shape). Half the change in each element's spin–orbit energy is Ta +0.017, Co +0.184, As +0.031. That splits what two elements cause together equally between them, and would add up to the first part if second order were exact.", "Orbital moments are means over a site's atoms, projected on orthogonalised (Löwdin) atomic orbitals, in second variation, and positive where parallel to the atom's spin.", "The dipolar part is summed over the spin density of the run without spin–orbit coupling. It leaves out each atom's field on itself, taking an atom to be all the points that lie nearest to it. With touching spheres as the atoms, it would be −0.002 meV per magnetic atom, in place of −0.001.", "In its projected form, r²SCAN sees the spin density only along the direction that is being tested, so a tilt of the spins away from that direction has no exchange field. Symmetry lets the spins cant when they lie along some of these directions. The projected form leaves out the energy of that canting, which can exceed the whole anisotropy, and reverse its sign.", "The finest k-mesh has 6,750 points. The directions' energies are summed on it by tetrahedra, which have no smearing but converge more slowly with the k-mesh. The density, the spin and orbital moments and the elements' shares have a Gaussian smearing of 0.1 eV. The PAW data and the cutoff, of 561 eV, are the defaults of the DFT code."]}, "run_times": {"this_property": ["r²SCAN single point (12 atoms, 250 k-points, spin-polarised): 20 s on 8 vCPUs (Intel Xeon).", "NumPy and SciPy, dipolar sum over the spin density: 4 s on 8 vCPUs (Intel Xeon).", "r²SCAN single point with force-theorem magnetic anisotropy, continued from the converged state, 2 runs (12 atoms, 250 k-points, spin-polarised): 3.2 min (2,000-point k-mesh for the non-self-consistent bands) and 8.3 min (6,750-point k-mesh for the non-self-consistent bands) on 8 vCPUs (Intel Xeon).", "Together these used 95 vCPU-minutes."]}}